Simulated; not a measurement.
{"formula": "MgMnSb", "space_group": "P4/nmm", "property": "magnetic ground state among collinear orders", "method": {"name": "r²SCAN", "program": "dft", "known_error": "On metals of V to Ni other than oxides and halides in our tests, it told rightly whether a magnet has a net moment or is an antiferromagnet in 82 of 96, made strong magnets' net moments 14% too large on average, and gave moments to 13 of 22 that have no magnetic order. Its competing phases and elements may have used any of our builds. Put on one zero, their energies agreed within 0.13 meV per atom in nine of ten, but about one magnetic run in fifty ended in another state."}, "notes": ["The moments are spins alone, and a site's is that within a sphere whose radius is about 0.4 of its atom's shortest bond.", "The values with spin–orbit coupling rest on a further run, with no atom moved and the spins started along c. All the others leave it out.", "Plain r²SCAN's moments in the antiferromagnetic metals that we tested were about right where the measured ones are large, but 1 to 2 μB too high where those are about 2 μB or less. Plain r²SCAN also gives moments, small or large, to many metals that have no magnetic order.", "r²SCAN's large moments on Mn made several metals' volumes over 5% too large in our tests."], "caution": "Some of these results are doubtful; see the notes after them.", "values": {"magnetic_order": "antiferromagnetic", "kind_of_order_is_decided_in_this_method": true, "net_moment_μB_per_formula_unit": 0.0, "site_moments_μB": {"Mg": [0.06, -0.06], "Mn": [3.73, -3.73]}, "with_spin_orbit": {"sizes_of_spin_moments_μB": {"Mn": 3.73}}, "without_it_on_the_same_k_points": {"sizes_of_spin_moments_μB": {"Mn": 3.73}}, "list_of_orders": [{"order": "spins opposed in none of the Mn–Mn pairs at 3.06 Å and half at 6.73 Å", "energy_meV_per_magnetic_atom": -6.3}, {"order": "spins opposed in none of the Mn–Mn pairs at 3.06 Å and all at 6.73 Å", "energy_meV_per_magnetic_atom": -4.9}, {"order": "parallel spins", "energy_meV_per_magnetic_atom": 0}, {"order": "spins opposed in half of the Mn–Mn pairs at 3.06 Å and all at 6.73 Å", "energy_meV_per_magnetic_atom": 34}, {"order": "the ground state's order (spins opposed in half of the Mn–Mn pairs at 3.06 Å and none at 6.73 Å)", "energy_meV_per_magnetic_atom": 40}, {"order": "spins opposed in all of the Mn–Mn pairs at 3.06 Å and none at 6.73 Å", "energy_meV_per_magnetic_atom": 95}]}, "structure": {"origin_choice": 2, "cell": {"a": 4.315, "c": 6.718}, "sites": [["Mg", "2c", 0.25, 0.25, 0.3085], ["Mn", "2a", 0.75, 0.25, 0], ["Sb", "2c", 0.25, 0.25, 0.7389]], "relaxed_in": "r²SCAN", "starting_structure": "a calculated one from the Alexandria database"}, "ground_state": {"method": "r²SCAN", "program": "dft", "energy_above_hull_meV_per_atom": 34}, "notes_on_the_results": {"notes": ["By their coarse meshes of k-points, the list's energies can be several meV off.", "Spins are opposed in half of the Mn–Mn pairs at 3.05 Å and in half at 4.32 Å. The spins form (100) layers 2.2 Å apart, two up and two down.", "This is the lowest state found from nine collinear starts. The list's distances and energies, per Mn, are from rougher runs with fewer k-points, on the structure relaxed from parallel spins. With the two compared states relaxed and with the full k-points, this state lies 8.7 meV per Mn below parallel spins. The order that is lowest in the list ends 5.2 meV per Mn above this one. The list leaves out further states, from +124 up.", "In its magnetic order, a distortion strains the crystal by up to 2.3% and shifts atoms by up to 0.09 Å, which is averaged out in the structure that is given."]}}